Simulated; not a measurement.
{"formula": "CrGe", "space_group": "P2_13", "property": "magnetocrystalline anisotropy and orbital moments", "method": {"name": "r²SCAN with spin–orbit coupling, in the projected form, by second variation, summed by tetrahedra, without the spins' canting", "program": "dft", "known_error": "On 20 ferromagnetic metals in our tests, given their measured structures and orders, it had the measured easy direction for 16 and the anisotropy constant within a factor of two for 10, but another order can reverse its sign. r²SCAN has no unique form for spins that can tilt. On 60 random magnets with small cells, in the DFT code but with smearing, older PAW data and coarser k-meshes, the spin–orbit part in its multicollinear form, which we trust less, differed from the projected form's by a median of 21%, and had the other sign for 6."}, "notes": ["The anisotropy is for 0 K, and includes the dipolar energy. We haven't tested the orbital moments against measurements.", "The remaining notes are on the crystal's structure and ground state.", "r²SCAN puts the magnetic metals Cr, Fe and Co too low in energy beside many of their compounds, so one that has been made can seem unstable, most of all where that element is among its competing phases.", "A non-collinear magnetic order, of which none was calculated, may be lower.", "r²SCAN can give a metal moments that are too large, or that the real one lacks, and can choose the wrong order.", "r²SCAN's large moments on Cr made several metals' volumes over 5% too large in our tests."], "caution": "The crystal's structure or ground state is in some doubt; see the notes after the results.", "values": {"anisotropy_constant_MJ_per_m3": 0.47, "anisotropy_energy_meV_per_magnetic_atom": 0.087, "easy_axis": "c", "hard_axis": "a", "direction_is_clear_of_the_k_point_error": true, "orbital_moments_μB": {"spins along c": {"Cr": -0.011}, "spins along b": {"Cr": -0.011}}}, "structure": {"cell": {"a": 4.895}, "sites": [["Cr", "4a", 0.1128, 0.1128, 0.1128], ["Ge", "4a", 0.404, 0.404, 0.404]], "relaxed_in": "r²SCAN", "starting_structure": "a calculated one from the Materials Project"}, "ground_state": {"method": "r²SCAN", "program": "dft", "energy_above_hull_meV_per_atom": 69, "magnetic_order": "antiferromagnetic"}, "notes_on_the_results": {"notes": ["In the calculated order, spins are opposed in 2/3 of the Cr–Cr pairs at 3.00 Å. The real crystal's pattern can be another.", "Spin–orbit coupling is added to the collinear state by second variation. In r²SCAN the spin moments within atomic spheres are Cr ±2.66 μB.", "The easiest direction is c. Spins along b cost 0.087 meV per magnetic atom more, and along a, the hardest, 0.120. The barrier between the first two is K = 0.47 MJ/m³, to within about 0.05 from the k-points and how they are summed. The order has less symmetry than the crystal, and these directions are for one of its domains.", "In meV per magnetic atom, the energy along b less that along c is made of +0.043 from spin–orbit coupling in second variation with smearing, −0.003 from removing the smearing and +0.048 from the dipolar fields between the atoms (without a sample's shape). Half the change in each element's spin–orbit energy is Cr +0.025, Ge +0.017. That splits what two elements cause together equally between them, and would add up to the first part if second order were exact.", "Orbital moments are means over a site's atoms, projected on orthogonalised (Löwdin) atomic orbitals, in second variation, and positive where parallel to the atom's spin.", "The dipolar part is summed over the spin density of the run without spin–orbit coupling. It leaves out each atom's field on itself, taking an atom to be all the points that lie nearest to it. With touching spheres as the atoms, it would be +0.047 meV per magnetic atom, in place of +0.048.", "In its projected form, r²SCAN sees the spin density only along the direction that is being tested, so a tilt of the spins away from that direction has no exchange field. Symmetry lets the spins cant when they lie along some of these directions. The projected form leaves out the energy of that canting, which can exceed the whole anisotropy, and reverse its sign.", "The finest k-mesh has 3,072 points. The directions' energies are summed on it by tetrahedra, which have no smearing but converge more slowly with the k-mesh. The density, the spin and orbital moments and the elements' shares have a Gaussian smearing of 0.1 eV. The PAW data and the cutoff, of 528 eV, are the defaults of the DFT code.", "The remaining notes are on the crystal's structure and ground state.", "In its magnetic order, a distortion strains the crystal by up to 0.4% and shifts atoms by up to 0.07 Å, which is averaged out in the structure that is given."]}, "run_times": {"this_property": ["r²SCAN single point (8 atoms, 384 k-points, spin-polarised): 35 s on 8 vCPUs (Intel Xeon).", "NumPy and SciPy, dipolar sum over the spin density: 3 s on 8 vCPUs (Intel Xeon).", "r²SCAN single point with force-theorem magnetic anisotropy, continued from the converged state (8 atoms, 384 k-points, 3,072-point k-mesh for the non-self-consistent bands, spin-polarised): 7.8 min on 8 vCPUs (Intel Xeon).", "Together these used 68 vCPU-minutes."]}}